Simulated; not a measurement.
{"material": "amorphous As₃₇Ge₃₁S₃₂", "nominal_atomic_percent": {"As": 37.0, "Ge": 31.0, "S": 32.0}, "how_its_cells_were_made": "A learned potential (a NEP) cooled 6 melts of about 100 atoms (starting temperature 1200 K) at 0.7 K/ps, under 0.3 GPa, and another, PET-MAD, annealed them. VASP, in r²SCAN+rVV10 without spin, then relaxed each glass's atoms and volume at 0 K. The melts were cooled under a load, which was chosen to bring six trial glasses near their measured densities. So fast a quench leaves more disorder than a real glass has, and the composition may really crystallise or unmix.", "cell": "Number 1 of 6. One cell's values scatter about the glass's.", "atoms_in_the_cell": {"As": 36, "Ge": 30, "S": 31}, "structure": {"method": "A learned potential's quench, last relaxed in r²SCAN+rVV10 by our DFT code.", "cubic_cell_side_angstrom": 13.504, "positions_angstrom": {"As": [[3.0, 11.99, 5.96], [9.56, 5.6, 8.84], [3.03, 13.26, 12.49], [3.29, 5.66, 10.3], [1.03, 7.12, 13.06], [1.84, 0.84, 4.75], [7.44, 7.97, 13.22], [4.61, 1.55, 3.91], [8.94, 8.59, 11.39], [2.95, 5.52, 6.02], [1.48, 9.65, 3.09], [1.26, 1.16, 2.31], [5.25, 8.43, 12.02], [9.77, 6.69, 2.22], [13.2, 12.93, 5.31], [3.92, 6.73, 2.32], [7.85, 9.99, 1.07], [5.68, 3.8, 4.0], [3.8, 3.29, 10.18], [9.64, 3.21, 10.65], [3.37, 4.71, 3.66], [0.89, 3.16, 4.72], [7.75, 7.1, 9.78], [7.0, 5.33, 11.46], [1.04, 4.21, 6.92], [2.84, 12.96, 1.41], [0.37, 7.48, 3.49], [12.54, 0.07, 3.0], [7.9, 1.81, 9.69], [0.25, 11.03, 13.49], [9.04, 2.92, 13.02], [1.57, 6.15, 1.78], [7.53, 1.06, 12.08], [0.67, 12.86, 11.86], [11.82, 9.97, 12.21], [4.75, 5.98, 12.31]], "Ge": [[8.34, 11.05, 10.99], [9.78, 7.28, 7.05], [3.7, 8.79, 3.75], [8.97, 2.24, 5.04], [12.51, 9.33, 8.2], [9.59, 13.15, 11.78], [3.17, 2.24, 12.4], [11.85, 7.96, 2.15], [0.99, 10.79, 5.23], [6.29, 3.67, 9.73], [1.26, 11.42, 9.97], [5.81, 11.36, 9.52], [11.59, 6.16, 10.15], [5.32, 11.51, 5.38], [4.92, 4.06, 6.32], [5.76, 9.47, 6.65], [12.21, 2.25, 4.25], [4.89, 0.88, 1.62], [8.43, 8.57, 2.99], [2.68, 12.5, 8.29], [1.24, 5.11, 11.54], [7.78, 8.28, 5.87], [8.23, 12.97, 2.87], [1.97, 9.4, 12.67], [2.49, 2.61, 8.11], [6.49, 0.08, 4.6], [11.45, 1.39, 11.04], [10.3, 5.38, 4.2], [10.27, 10.55, 0.61], [12.21, 7.79, 13.23]], "S": [[6.17, 11.32, 11.7], [4.79, 2.76, 0.33], [11.19, 2.17, 13.23], [8.81, 1.77, 2.9], [6.24, 4.99, 7.88], [1.28, 3.34, 12.92], [6.66, 13.12, 1.14], [4.36, 2.03, 7.05], [10.34, 9.34, 7.86], [7.47, 1.19, 6.31], [0.45, 9.0, 6.55], [11.46, 10.15, 2.5], [10.98, 6.16, 12.35], [10.31, 12.75, 0.44], [13.06, 4.43, 10.22], [4.02, 8.26, 5.91], [4.93, 9.49, 8.72], [11.5, 3.99, 2.96], [13.16, 7.67, 9.58], [12.69, 11.35, 9.09], [8.6, 4.46, 5.31], [8.94, 9.86, 4.74], [10.93, 1.88, 6.04], [1.28, 0.79, 8.47], [7.89, 11.57, 8.79], [4.98, 10.62, 3.32], [11.46, 6.6, 5.69], [2.32, 9.52, 10.49], [3.96, 9.35, 0.21], [4.63, 13.2, 9.13], [6.84, 7.33, 4.03]]}}, "density": {"method": "The volume that VASP's r²SCAN+rVV10 gave after the learned potential's quench.", "known_error": "It was about 4% under the measured density in 32 chalcogenide glasses and films.", "g_per_cm3": 3.96}, "thermal_conductivity": {"method": "Calculated by the harmonic theory of Allen and Feldman, in r²SCAN+rVV10 without spin, by our plane-wave PAW DFT code. That relaxed the cell's atoms again at its volume, to 0.003 eV/Å, and found its force constants by perturbation theory, at 300 eV and Γ. They were interpolated to 4×4×4 wavevectors, with the long-ranged forces of the Born charges. A mode's diffusivity sums its couplings to the others by the heat flux, and we gave that sum's delta function a Gaussian's standard deviation of 0.59 meV, which is four spacings of the lower half of the modes. The modes have Bose–Einstein statistics, and the structure is frozen at every temperature. Anharmonicity, the long free paths of sound waves, any electrons' heat and a film's interfaces are left out.", "known_error": "It usually reads low, and it failed its check on changes. For about 35 chalcogenide glasses and films at room temperature, it gave a median of about 0.75 of the measured value, and 0.6 to 1.15 for eight in ten. Most bulk selenides read about 0.7, as did Ge₂Sb₂Te₅, the best-measured film, while one laboratory's films and two Te-rich glasses mostly read high. It followed the changes among bulk Ge–Ga–Se glasses, but among like tellurides it did worse than assuming none. Other temperatures are unchecked, and many such glasses soften or crystallise below 600 K.", "at_300_k_w_per_m_k": 0.221, "along_x_y_and_z_at_300_k_w_per_m_k": [0.235, 0.223, 0.205], "by_temperature_w_per_m_k": {"100 K": 0.187, "150 K": 0.206, "200 K": 0.214, "250 K": 0.218, "300 K": 0.221, "400 K": 0.224, "500 K": 0.225, "600 K": 0.226}}, "dielectric_response": {"method": "Perturbation theory in r²SCAN+rVV10 by our DFT code, on one shifted k-point, with the ions' part from the harmonic modes at Γ. One soft mode can dominate that part in a cell.", "known_error": "These weren't checked against measurements, and defect levels in a quenched cell's gap can inflate them. In 99 chalcogenide cells the electronic constant was a median 6% above that of a method in VASP, and the static one 9%. In this cell, the program warned that the k-points may be too few for this response.", "electronic_dielectric_constant": 10.1, "static_dielectric_constant": 13.8, "mean_born_charges_e": {"As": -0.15, "Ge": 2.09, "S": -1.86}}, "run_times": ["r²SCAN+rVV10 relaxation, perturbation theory with a field and Allen–Feldman sums in our DFT code (97 atoms): 750 s on 16 vCPUs (AMD EPYC)."]}